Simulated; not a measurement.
{"formula": "Ti2WSi6", "space_group": "C222", "property": "relaxed structure and formation energy", "method": {"name": "r²SCAN", "program": "dft", "known_error": "On alloys and other crystals with few anions or none in our tests, it missed measured formation enthalpies by 0.05 eV per atom and volumes by 1.5% on average. Its competing phases and elements may have used any of our builds. Put on one zero, their energies agreed within 0.13 meV per atom in nine of ten, but about one magnetic run in fifty ended in another state."}, "notes": ["A learned potential took the relaxation's first steps, and DFT finished it. No distortion of lower symmetry was looked for, except any that an order of spins or orbitals brings, so the crystal may be unstable against one.", "The values with spin–orbit coupling rest on a further run, with no atom moved. All the others leave it out.", "The hull is built from a list of measured and predicted phases of these elements, in the same method. Most of those were relaxed by a learned potential and then loosely by DFT, which in a few left the potential's cell as it was.", "In our tests the cohesive energies of 22 transition metals missed by 0.4 eV per atom on average, and a compound carries its elements' errors in proportion.", "The states at the Fermi level are averaged over about 0.1 eV.", "A label such as Si1 counts that element's sites, in the structure's order.", "The formation energy is relative to ω-Ti (lower in r²SCAN than its usual form), bcc W and diamond Si.", "The TiSi₂ in the mixture lies 23 meV per atom below its usual form, which is in space group Fddd (COD 1532210).", "Our list of phases has no other structure of this formula, so none was compared.", "The relaxed crystal is itself among the listed phases, one from the Materials Project."], "structure": {"cell": {"a": 4.686, "b": 8.118, "c": 6.481}, "sites": [["Ti", "4k", 0.25, 0.25, 0.6671], ["W", "2a", 0, 0, 0], ["Si", "4g", 0, 0.3346, 0], ["Si", "8l", 0.2355, 0.42, 0.3334]], "relaxed_in": "r²SCAN", "before_relaxation": {"source": "a calculated one from the Materials Project", "space_group": "C222", "cell": {"a": 4.689, "b": 8.115, "c": 6.484}, "sites": [["Ti", "4k", 0.25, 0.25, 0.6674], ["W", "2a", 0, 0, 0], ["Si", "4g", 0, 0.3347, 0], ["Si", "8l", 0.2359, 0.4199, 0.3335]]}}, "values": {"formation_energy_eV_per_atom": -0.465, "energy_above_hull_meV_per_atom": 4, "cohesive_energy_eV_per_atom": 5.5, "band_gap_eV": 0.0, "states_at_fermi_level_per_eV_per_atom": 0.25, "unenhanced_sommerfeld_coefficient_mJ_per_K2_per_mol_of_atoms": 0.59, "density_g_per_cm3": 6.04, "volume_Å3_per_atom": 13.69, "magnetic_order": "none", "formation_energy_with_spin_orbit_eV_per_atom": -0.457, "band_gap_with_spin_orbit_eV": 0.0, "states_at_fermi_level_with_spin_orbit_per_eV_per_atom": 0.25, "dimensions_of_bonding": 3, "is_polar": false, "nearest_neighbours_Å": {"Si–Si": 2.52, "Ti–Si": 2.55, "W–Si": 2.57}, "neighbours": {"Ti": "10 Si at 2.55 to 2.78 Å, 2 W at 3.19 Å and 2 Ti at 3.19 Å", "W": "10 Si (4 at 2.57, 4 at 2.70 and 2 at 2.72 Å) and 4 Ti at 3.19 Å", "Si1": "5 Si (2 at 2.52, 1 at 2.69 and 2 at 2.72 Å), 2 Ti at 2.55 Å and 3 W (2 at 2.70 and 1 at 2.72 Å)", "Si2": "5 Si at 2.52 to 2.80 Å, 4 Ti at 2.57 to 2.78 Å and 1 W at 2.57 Å"}, "lowest_mixture_of_other_formulas": [{"formula": "TiSi2", "space_group": "Cmcm", "share_of_atoms": 0.667, "formation_energy_eV_per_atom": -0.547, "structure_is_from": "the Materials Project"}, {"formula": "WSi2", "space_group": "I4/mmm", "share_of_atoms": 0.333, "formation_energy_eV_per_atom": -0.312, "structure_is_from": "the Materials Project"}], "energy_above_that_mixture_meV_per_atom": 4}, "notes_on_the_results": {"notes": ["No lower state came from starting with parallel spins.", "Its electrons could fill whole bands, but these overlap the next by at least 1.82 eV."]}, "run_times": {"relaxation_and_ground_state": ["The learned potential PET-MAD, first guess at the structure, which DFT may not use (9 atoms): 12 s on 4 vCPUs (AMD EPYC).", "r²SCAN single point, 3 runs (9 atoms): from 5 s (288 k-points, light settings) to 16 s (288 k-points, spin-polarised, light settings) on 4 vCPUs, summing to 33 s.", "r²SCAN single point, 2 runs (9 atoms): 5 s (288 k-points, spin-polarised, light settings) and 7 s (756 k-points) on 16 vCPUs (AMD EPYC).", "r²SCAN relaxation, 2 runs (9 atoms): 12 s (320 k-points, 6 steps) and 23 s (756 k-points, 3 steps) on 4 vCPUs.", "r²SCAN single point with band energies (9 atoms, 400 k-points, bands at 301 k-points): 19 s on 4 vCPUs (AMD EPYC).", "r²SCAN single point with density of states (9 atoms, 180 k-points, 1,440-point k-mesh for the density of states): 10 s on 4 vCPUs (AMD EPYC 9R45).", "r²SCAN+SOC single point with density of states (9 atoms, 180 k-points, 1,440-point k-mesh for the density of states): 84 s on 4 vCPUs (Intel Xeon 6975P-C).", "Together these used 16 vCPU-minutes."]}}